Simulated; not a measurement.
{"formula": "SrCaGaGe", "space_group": "Amm2", "property": "orbital make-up of the electronic states", "method": {"name": "r²SCAN, with Löwdin's projections of the states", "program": "our DFT code", "known_error": "In our tests on 61 crystals, our DFT code and VASP agreed within 0.05 eV on a centre and 1 point on a share nine times in ten, but another choice of orbitals often changes a share by 10 to 60% of itself, and typically moves a centre by 0.1 eV, or by 0.3 for an early metal's d and 0.7 for a metal's p."}, "notes": ["Our DFT code projects the states on free atoms' orbitals, made orthogonal by Löwdin's method, and our own script averages over energy, so counts and shares are approximate.", "A shell's centre is the mean energy of the middle 80% of its filled states, over all its element's atoms, and its marks are the means around their 10% and 90% points. Its count includes its share of the bonds, so a formally empty shell has one too.", "Energies are from the Fermi level, and states are counted down to −17 eV. A shell may have gaps between its marks, so its centre is a mean and needn't be a level. Weight in a distant band can pull a mark far out, and the centre too.", "Densities of states are of both spins, and are converged to about 5%, except beside narrow peaks and in dips. Those at the Fermi level are averaged over about 0.1 eV, so beside a steep edge they take in its tail.", "The rest of the states lies in shells that aren't named, such as most elements' outer s, or in no orbital, as between the atoms. Most metals' empty p shells aren't projected on, so their neighbours' counts and shares take in part of that weight.", "The empty d shells of Sr and Ca are projected on for the shares, and not for the counts.", "The d shells of Sr and Ca are wide enough to take in part of the neighbours' states, so their weight at the Fermi level can be too high."], "structure": {"cell": {"a": 4.21, "b": 4.576, "c": 11.51}, "sites": [["Sr", "2a", 0, 0, 0], ["Ca", "2b", 0.5, 0, 0.2769], ["Ga", "2a", 0, 0, 0.7118], ["Ge", "2b", 0.5, 0, 0.5778]], "relaxed_in": "r²SCAN", "starting_structure": "a calculated one from the Alexandria database"}, "values": {"filled_shells": {"Ga 4s": {"electrons_per_atom": 1.4, "centre_eV": -5.86, "lower_mark_eV": -9.0, "upper_mark_eV": -2.6}, "Ga 4p": {"electrons_per_atom": 2.8, "centre_eV": -1.7, "lower_mark_eV": -6.0, "upper_mark_eV": -0.4}, "Ge 4s": {"electrons_per_atom": 1.5, "centre_eV": -7.99, "lower_mark_eV": -9.2, "upper_mark_eV": -4.4}, "Ge 4p": {"electrons_per_atom": 3.7, "centre_eV": -1.78, "lower_mark_eV": -4.7, "upper_mark_eV": -0.6}}, "states_at_the_fermi_level_per_eV_per_atom": 0.28, "mean_states_per_eV_per_atom_in_ranges_from_the_fermi_level": {"−1.5 to 0 eV": 0.66, "−0.3 to 0 eV": 0.37, "0 to 0.3 eV": 0.27, "0 to 1.5 eV": 0.44}, "shares_at_the_fermi_level_percent": {"Ga 4p": 34, "Ca 3d": 24, "Sr 4d": 21, "Ge 4p": 16, "Ga 4s": 1, "the rest": 4}, "states_at_the_fermi_level_per_eV_per_atom_of_its_element": {"Sr 4d": 0.24, "Ca 3d": 0.27, "Ga 4s": 0.011, "Ga 4p": 0.38, "Ge 4s": 0.002, "Ge 4p": 0.18}}, "ground_state": {"method": "r²SCAN", "program": "our DFT code", "energy_above_hull_meV_per_atom": 32, "magnetic_order": "none"}, "notes_on_the_results": {"notes": ["Within 1.5 eV of the Fermi level the density of states, per eV and atom and averaged over about 0.1 eV, is highest (1.16) at −0.90 eV. It stays above half of that from −1.33 to −0.63 eV. Within 1.5 eV of the Fermi level it is lowest (0.26) at +0.15 eV."]}, "run_times": {"this_property": ["Our DFT code, r²SCAN single point with density of states, 2 runs (4 atoms, 576 k-points, 16×16×16 k-mesh for the density of states): 24 to 25 s each on 16 vCPUs (AMD EPYC).", "Of these, the runs added for the analysis of the shells (methods run: r²SCAN) used 6.4 vCPU-minutes.", "Of these, the runs added for the analysis of the Fermi level (methods run: r²SCAN) used 6.7 vCPU-minutes.", "A calculation may also rest on runs that weren't added for it."]}}